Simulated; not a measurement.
{"formula": "Cs5Cd2Tl11", "space_group": "Amm2", "property": "surface energy and work function", "of": {"face": "(0 1 1)", "terminations": ["half a plane of Cs, with Cs at 1.00 Å and Tl at 1.96 Å beneath it as cut", "half a plane of Cs, with Cs at 0.26 Å and Tl at 2.02 Å beneath it as cut"]}, "method": {"name": "r²SCAN on a slab", "program": "dft", "known_error": "In our r²SCAN tests, work functions were 0.2 eV too low on average and up to 0.7 (37 faces of 16 crystals), and five elements' mean surface energies within 21% of measurement; compounds' are untested."}, "notes": ["The surface stress is rough: in our test on one face of a metal, it went from 0.8 to 1.9 N/m with the mesh and the thickness.", "The cut leaves half of one plane on each side, and a face that ends in a whole plane can have very different values.", "The cut breaks 16.9 Cs–Tl (3.89 to 4.52 Å) and 8.5 Cs–Cs (4.53 to 4.83 Å) bonds per nm², for the two new faces together.", "The slab's two sides differ, so its energy and stress are their means, and any pair of numbers is in the order of the terminations.", "The slab is bare and stoichiometric. A learned potential (PET-OMat) chose its cut and starting positions, from which r²SCAN relaxed it, with its middle held. A reconstruction may have been missed, and no other thickness was tried.", "The values leave out spin–orbit coupling."], "caution": "Some of these results are doubtful; see the notes after them.", "structure": {"cell": {"a": 5.723, "b": 18.333, "c": 13.432}, "sites": [["Cs", "2a", 0, 0, 0], ["Cs", "4d", 0, 0.1904, 0.2147], ["Cs", "4e", 0.5, 0.1913, 0.925], ["Cd", "4c", 0.2501, 0, 0.5698], ["Tl", "2a", 0, 0, 0.3518], ["Tl", "2b", 0.5, 0, 0.205], ["Tl", "2b", 0.5, 0, 0.7904], ["Tl", "4d", 0, 0.0958, 0.7417], ["Tl", "4d", 0, 0.155, 0.5003], ["Tl", "4e", 0.5, 0.0993, 0.3936], ["Tl", "4e", 0.5, 0.1533, 0.6353]], "relaxed_in": "r²SCAN", "starting_structure": "a calculated one from the Materials Project", "slab": {"atoms": 36, "thickness_A": 10.8, "surface_cell": {"a": 11.45, "b": 11.36, "gamma": 90.0}}}, "values": {"mean_surface_energy_J_per_m2": 0.21, "work_function_eV": [1.52, 1.75], "mean_tensile_surface_stress_averaged_over_directions_N_per_m": 0.2, "outer_atoms_move_out_from_slab_middle_A": [{"Cs": -0.05}, {"Cs": 0.04}]}, "ground_state": {"method": "r²SCAN", "program": "dft", "energy_above_hull_meV_per_atom": 0, "magnetic_order": "none"}, "notes_on_the_results": {"notes": ["Relaxing moves Cs atoms by up to 1.0 Å, so the values are of a face that has rearranged, and may no longer end as it was cut.", "The atoms of so soft a crystal can stay where the learned potential left them, with forces under the limit, so the outer atoms' moves are unsure.", "Another cut of this face gives 0.19 J/m², as the mean of its two sides."]}, "run_times": {"this_property": ["The learned potential PET-OMat, first guess at the structure, which DFT may not use (18 atoms): 7 s on 4 vCPUs (AMD EPYC).", "The learned potential PET-OMat, screening and relaxations of candidate slabs, 3 runs (at most 112 atoms): from 65 s (1 face) to 6.1 min (12 faces) on 16 vCPUs, summing to 8.7 min.", "r²SCAN relaxation in a fixed cell, 6 runs (cell with vacuum): from 67 s (18 atoms, 28 k-points, 5 steps) to 3.7 min (36 atoms, 21 k-points, 5 steps) on 16 vCPUs, summing to 12 min.", "r²SCAN single point, 10 runs: from 42 s (18 atoms, 50 k-points, cell with vacuum) to 3.6 min (36 atoms, 150 k-points) on 16 vCPUs, summing to 18 min.", "Together these used 10 vCPU-hours.", "These runs were for 6 cuts of its faces together."]}}